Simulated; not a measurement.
{"material": "amorphous Zr₆₇Ni₂₆Al₇", "nominal_atomic_percent": {"Al": 7.0, "Ni": 26.0, "Zr": 67.0}, "how_its_cells_were_made": "The learned potential PET-MAD-S 1.6 cooled 6 melts of about 100 atoms (starting temperature 2100 to 2300 K) at 23 to 25 K/ps, with its pressure corrected to DFT's, to 45% of their starting temperature, and then to 300 K in a few ps. VASP, in r²SCAN at one k-point, without spin, then relaxed each glass's atoms and volume at 0 K. So fast a quench leaves more disorder than a real glass has, and the composition may really crystallise or unmix.", "cell": "Number 1 of 6. One cell's values scatter about the glass's.", "atoms_in_the_cell": {"Al": 6, "Ni": 26, "Zr": 66}, "structure": {"method": "A learned potential's quench, relaxed in r²SCAN by VASP.", "cubic_cell_side_angstrom": 12.347, "positions_angstrom": {"Al": [[7.94, 0.37, 5.98], [0.47, 10.55, 4.18], [4.42, 1.01, 1.11], [4.51, 7.98, 4.89], [0.16, 0.41, 9.73], [11.49, 4.52, 6.88]], "Ni": [[0.58, 6.05, 3.34], [6.35, 2.9, 5.06], [1.75, 8.23, 10.6], [7.79, 4.3, 3.3], [3.37, 7.3, 0.14], [3.15, 10.75, 4.24], [0.25, 11.69, 7.26], [6.46, 9.3, 9.92], [3.79, 12.2, 6.22], [7.57, 5.66, 7.87], [6.67, 0.41, 1.8], [10.71, 11.84, 11.29], [10.79, 2.27, 5.12], [7.32, 10.5, 1.07], [9.01, 6.77, 3.73], [1.85, 7.98, 8.2], [5.16, 2.26, 11.5], [8.58, 1.38, 8.25], [8.82, 4.52, 11.57], [1.75, 4.36, 7.18], [0.81, 11.29, 11.62], [5.21, 0.85, 9.64], [5.34, 5.71, 9.1], [0.15, 3.7, 1.95], [10.37, 10.87, 3.17], [5.78, 4.17, 7.24]], "Zr": [[5.74, 1.43, 7.3], [10.56, 11.96, 5.43], [2.11, 11.85, 2.08], [7.04, 8.27, 3.56], [7.15, 3.46, 9.65], [10.06, 7.0, 11.44], [9.37, 12.34, 0.99], [11.15, 8.28, 3.91], [11.73, 9.19, 6.94], [0.76, 3.66, 4.7], [6.38, 8.02, 7.33], [0.49, 7.57, 0.34], [11.41, 1.76, 7.47], [8.52, 3.35, 6.56], [2.41, 1.09, 7.96], [10.12, 11.53, 8.66], [11.59, 9.45, 10.35], [8.62, 9.91, 11.15], [2.67, 3.15, 11.95], [2.12, 8.38, 3.02], [2.5, 9.55, 6.28], [2.38, 5.71, 10.43], [5.13, 5.1, 11.83], [0.71, 3.32, 9.34], [1.71, 10.44, 9.15], [2.94, 0.43, 10.91], [12.19, 6.64, 8.88], [2.36, 2.39, 2.73], [10.87, 6.02, 1.82], [3.67, 3.08, 5.87], [3.61, 6.2, 7.33], [9.58, 6.6, 6.3], [6.04, 8.29, 0.35], [0.14, 1.36, 0.16], [10.09, 2.09, 10.46], [5.66, 10.53, 5.56], [5.29, 3.52, 2.56], [8.84, 9.44, 5.78], [2.79, 9.74, 0.06], [5.52, 11.2, 11.71], [11.89, 10.28, 1.27], [11.74, 1.03, 3.03], [10.07, 3.09, 1.2], [10.27, 4.52, 4.14], [7.25, 2.56, 0.42], [4.07, 3.36, 9.2], [7.36, 10.93, 8.12], [6.48, 5.58, 5.13], [7.66, 0.43, 10.6], [4.53, 10.98, 8.54], [4.29, 8.09, 9.98], [7.31, 6.74, 10.31], [9.21, 8.75, 1.55], [1.54, 0.58, 5.15], [9.81, 4.84, 9.12], [7.85, 11.2, 3.52], [8.33, 1.88, 3.54], [7.76, 5.79, 1.24], [5.01, 0.78, 3.99], [2.17, 5.36, 1.47], [3.3, 5.47, 4.33], [12.0, 4.6, 11.66], [4.93, 10.3, 2.49], [4.98, 6.51, 2.36], [9.32, 8.29, 8.71], [0.79, 6.63, 5.78]]}}, "density": {"method": "The volume that VASP's r²SCAN gave after the learned potential's quench.", "known_error": "Against 31 measured amorphous metals it was 3% high on average, and its root-mean-square error in a change was 9%.", "g_per_cm3": 6.8}, "resistivity": {"method": "Calculated by the Kubo–Greenwood formula, in r²SCAN without spin, by our plane-wave PAW DFT code, at 500 eV on a shifted 3×3×3 mesh. The formula's delta function is broadened to a half-width of 0.1 eV at 1/e of its height. The conductivity is averaged over the axes. The structure is VASP's relaxed one, with no thermal motion, so the temperature enters only by the Fermi function. Spin–orbit coupling, localisation beyond the cell, and a real sample's impurities, voids and surfaces are left out.", "known_error": "It narrowly missed our bar on 93 measured amorphous metals with under 40% of Mn, Fe and Co. It was about 10% low on average, and the root-mean-square error of the logarithm was 26% (32% among films), against 53% for one constant. By a split made afterwards, the 71 that are based on transition metals give 21% against 28%, with 83% of clearly different pairs in the right order, where our bar is 85%. All ten that measure over 300 µΩ cm came out at 0.4 to 0.7 of that. Only one of the 93 held nitrogen, and none was a boride or phosphide of an early transition metal.", "at_300_k_microohm_cm": 158.0, "at_other_broadenings_microohm_cm": {"0.05 eV": 156.0, "0.2 eV": 155.0, "0.4 eV": 149.0}, "notes_on_the_results": {"cautions": ["Among the checked alloys that were calculated at 100 to 200 µΩ cm, one constant did as well as this method (22%), so a small difference from another such alloy may not be real."]}}, "density_of_states": {"method": "Our sums over the same levels, in r²SCAN without spin, by our plane-wave PAW DFT code, each broadened by exp(−x²/s²) with s = 0.15 eV, and counting both spins.", "known_error": "It wasn't checked against measurements. A measured Sommerfeld coefficient is larger than the bare one, by the electrons' coupling to vibrations and spins.", "at_the_fermi_level_per_ev_and_atom": 0.98}, "run_times": ["r²SCAN ground state and Kubo–Greenwood sums in our DFT code (98 atoms): 341 s on 16 vCPUs (AMD EPYC)."]}